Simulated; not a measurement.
{"material": "amorphous Si₃N₄", "defect": "Lu in place of Si", "method": "These results are calculated by density functional theory, in the hybrid HSE06 unless a key names another functional. The film is modelled by 6 periodic cells, with no surface, which were chosen from 32 for a low energy, a wide gap and few dangling bonds. First learned NEP potentials quenched them from the melt at about 20 K/ps and a chosen density, with springs against gas molecules, and the learned PET-MAD-S 1.6 annealed those. r²SCAN then aged each by keeping whichever of over 100 local disturbances lowered it, and r²SCAN+rVV10 relaxed it to zero stress. Plain r²SCAN then relaxed its atoms once more. Each site is a random Si atom of a cell. The film only relaxes about the defect, and isn't melted or annealed with it, so an impurity that was there during growth may be bonded otherwise. Our plane-wave PAW DFT code relaxed each charge at fixed volume and spin, first in r²SCAN (500 eV) from distorted starts and from the neighbouring charges' structures, and then in HSE06 (450 eV) from the best of those, at Γ. Spin–orbit coupling and zero-point motion are left out. Charged cells have Kumagai and Oba's correction, and vertical levels that of Gake et al., both in our own code, with the film's dielectric constants from perturbation theory in r²SCAN, at Γ in one to three of its cells.", "known_error": "In our tests, mostly on vacancies, H and main-group guests in oxides and nitrides, a site's thermodynamic level in HSE06 moved by 0.05 eV in VASP at the same structures (root mean square), by 0.2 in a cell four times as large, and by 0.2 with 60% more starts, which moved a mean of six sites by 0.1. Most hardly moved, and a few by 1 eV or more. Those starts moved HSE06's vertical levels by 0.4 eV, and formation energies in both HSE06 and r²SCAN by 0.2, apart from two sites in Si₃N₄. Where we compared them, HSE06's gaps of such cells lay from about 1.5 eV under measured ones (SiO₂ and AlN) to about 1 over (Nb₂O₅), so whether a level near an edge is in a real film's gap isn't settled.", "check_against_measurements": "We found no measured level of an identified defect in an amorphous nitride. In HSE06, eleven vertical levels in amorphous oxides were 0.9 eV from measured absorption, photoemission and detrapping energies (root mean square), which misses our bar of 0.6, though an absorption also has the attraction that these leave out. The error in a change was 1.2 eV, against 2.1 for predicting none. HSE06's thermodynamic levels in two silicate glasses failed against redox potentials in melts: under 80% of pairs were in order, and changes were worse than predicting none. A melt compensates each charge and these cells don't, and the errors follow the defect's charge, by about 1 eV for each unit.", "definitions": "A level is the Fermi level at which two relaxed charges are equal in energy, whatever barrier lies between them. A vertical level keeps the atoms of its first charge, and has no attraction between electron and hole. Each method's edges are its own highest filled and lowest empty levels of the same cell with nothing added. They can be tail states, and they and the film's own traps can lie on the miscoordinated atoms that a fast quench leaves. U is the level at which a charge gains an electron less that at which it loses one. It is given only at sites where every carrier is on or beside the defect, and the spin on the Lu changes in both steps with no bond between anions made or broken, so its mean needn't be the difference of the mean levels. A carrier counts as spread if under about half of it lies in a sphere of 15 atoms' volume. So small a cell can't hold a shallow, hydrogen-like state. A state with no unpaired electron is spin-restricted. Each method has its own state of each charge, which is the lowest that it found, except that one with a spread carrier has to be 0.7 eV lower to count, and one with a carrier trapped elsewhere 0.5 eV. Charges that weren't tried can be lower, as the film itself can trap further carriers. A bond is any contact within 0.45 Å of the covalent radii's sum that no third atom bridges at over 80°. Formation energies have the Fermi level at the method's own valence edge, and exchange atoms with hcp Lu and Si. They leave out what the glass itself gained, where undoing the defect shows a gain. If the Lu held all the change, its formal valence would be the charge plus 4. An atom's spin or share is that in its Voronoi cell.", "charges_tried": ["0", "−1"], "site": "2 of 6", "place_angstrom": [10.22, 1.64, 6.21], "bonds_of_the_Si_that_was_there_in_r2scan": "N at 1.66, N at 1.73, N at 1.76, N at 1.78 Å", "the_host_cells_atoms_by_number_of_bonds_in_r2scan": {"N": {"2": 1, "3": 60, "4": 3}, "Si": {"4": 46, "5": 2}}, "structure_before_relaxing_made_from_the_r2scan_host": {"lattice_angstrom": [[10.619, -0.158, -0.106], [-0.158, 10.69, -0.141], [-0.106, -0.141, 10.479]], "positions_angstrom": {"N1": [0.55, 4.46, 7.62], "N2": [4.6, 6.64, 1.6], "N3": [0.06, 0.04, 9.48], "N4": [8.17, 7.61, 5.54], "N5": [5.01, 1.41, 7.91], "N6": [9.99, 6.92, 7.73], "N7": [3.79, 0.19, 2.84], "N8": [1.54, 6.43, 2.78], "N9": [5.34, 2.45, 2.53], "N10": [9.63, 4.79, 9.61], "N11": [8.57, 9.39, 0.23], "N12": [2.85, 2.61, 3.83], "N13": [8.96, 4.4, 1.33], "N14": [6.06, 8.9, 1.23], "N15": [9.39, 5.34, 3.94], "N16": [0.97, 1.73, 7.36], "N17": [8.9, 1.53, 7.37], "N18": [7.3, 2.91, 9.3], "N19": [1.65, 4.62, 5.12], "N20": [2.07, 8.1, 8.61], "N21": [0.48, 9.07, 1.73], "N22": [0.34, 3.34, 2.8], "N23": [2.88, 5.61, 7.9], "N24": [4.03, 3.67, 6.18], "N25": [1.42, 6.94, 6.08], "N26": [4.28, 9.87, 5.14], "N27": [3.47, 9.45, 0.34], "N28": [5.15, 1.53, 4.97], "N29": [1.36, 10.52, 4.1], "N30": [-0.05, 8.21, 4.43], "N31": [8.09, 2.64, 3.16], "N32": [10.11, 2.69, 4.92], "N33": [9.4, 1.93, 0.3], "N34": [3.03, 3.09, 8.62], "N35": [6.72, 2.96, 6.47], "N36": [8.3, 8.12, 2.8], "N37": [1.63, 1.11, 1.49], "N38": [6.93, 7.29, 7.66], "N39": [3.98, 5.3, 3.74], "N40": [2.85, 8.22, 4.15], "N41": [4.43, 7.19, 9.51], "N42": [4.89, 9.41, 8.45], "N43": [5.58, 4.73, 8.1], "N44": [5.77, 7.71, 4.06], "N45": [2.2, 6.57, 0.4], "N46": [4.1, 1.62, 0.25], "N47": [9.72, 0.06, 5.54], "N48": [6.36, 5.55, 5.37], "N49": [7.35, 0.08, 9.34], "N50": [6.81, -0.2, 6.52], "N51": [6.74, 5.3, 2.7], "N52": [0.83, 9.57, 6.78], "N53": [9.88, 0.44, 2.74], "N54": [7.0, 0.95, 1.13], "N55": [2.98, 3.95, 1.55], "N56": [4.83, 7.48, 6.45], "N57": [7.17, 5.92, -0.07], "N58": [9.87, 6.99, 0.83], "N59": [8.34, 4.55, 7.32], "N60": [5.41, 4.22, 0.36], "N61": [8.78, 9.35, 7.65], "N62": [2.68, 0.18, 8.81], "N63": [6.59, 10.54, 3.47], "N64": [0.72, 2.88, 10.04], "Si65": [0.19, 9.79, 5.16], "Si66": [4.62, 8.1, 0.63], "Si67": [0.58, 10.62, 2.52], "Si68": [3.36, 0.32, 1.18], "Si69": [1.91, 2.86, 2.38], "Si70": [5.16, 2.37, 6.41], "Si71": [6.01, 0.01, 8.06], "Si72": [3.22, 4.07, 4.69], "Si73": [8.54, 7.73, 7.23], "Si74": [5.89, 0.03, 5.09], "Si75": [6.84, 1.52, 2.72], "Si76": [4.31, 8.19, 5.04], "Si77": [7.69, 1.59, 10.31], "Si78": [8.51, -0.06, 6.72], "Si79": [5.98, 5.63, 1.19], "Si80": [5.6, 5.83, 3.87], "Si81": [3.21, 9.35, 9.07], "Si82": [0.13, 4.29, 4.31], "Si83": [1.45, 7.29, 4.33], "Si84": [6.7, 8.83, 2.92], "Si85": [3.69, 1.57, 9.02], "Si86": [9.71, 1.98, 3.33], "Si87": [8.93, 9.93, 9.21], "Si88": [9.95, 3.58, 0.15], "Si89": [8.23, 4.39, 2.87], "Si90": [1.65, 5.39, 6.66], "Si91": [4.47, 3.08, 1.15], "Si92": [3.94, 4.32, 7.79], "Si93": [1.3, 3.11, 8.44], "Si94": [6.99, 10.07, 0.37], "Si95": [4.25, 1.71, 3.57], "Si96": [9.39, 8.5, 1.46], "Si97": [3.05, 5.73, 2.02], "Si98": [9.09, 7.19, 4.14], "Si99": [6.51, 7.19, 5.89], "Si100": [0.37, 1.46, 0.15], "Si101": [1.14, 0.17, 8.07], "Si102": [8.85, 5.76, 0.32], "Si103": [7.93, 2.86, 7.65], "Si104": [2.77, 6.66, 9.3], "Si105": [0.94, 7.31, 1.36], "Si106": [5.31, 7.75, 8.09], "Si107": [6.71, 4.64, 6.7], "Si108": [2.96, 9.94, 4.0], "Si109": [6.38, 4.36, 9.57], "Si110": [0.9, 7.96, 7.35], "Si111": [9.78, 5.19, 8.0], "Lu112": [10.22, 1.64, 6.21]}}, "gap_in_hse06_ev": 4.48, "gap_in_r2scan_ev": 3.59, "levels": [{"charges": "0/−1", "above_valence_edge_in_hse06_ev": 0.95, "below_conduction_edge_in_hse06_ev": 3.53, "above_valence_edge_in_r2scan_ev": 0.46, "notes_on_hse06": ["Here a carrier lies mainly on the film's atoms beyond the defect's first neighbours at charge 0, in a trap that the film has anyway or that the defect made."]}], "states_in_hse06": [{"charge": "0", "unpaired_electrons": 1, "carriers": "some trapped elsewhere in the film", "lowest_of_the_charges_tried_at_fermi_levels": "below 0.95 eV", "formation_energy_in_r2scan_ev": 0.61, "bonds_of_the_added_Lu": "N at 2.07, N at 2.10, N at 2.21, N at 2.28, N at 2.73, N at 2.81, N at 2.99 Å", "atoms_with_most_spin": [{"atom": "N53", "spin": 0.71, "from_the_added_atom_angstrom": 4.5, "bonds": "Si at 1.72, Si at 1.73 Å"}, {"atom": "N33", "spin": 0.14, "from_the_added_atom_angstrom": 4.8, "bonds": "Si at 1.71, Si at 1.71, Si at 1.84 Å"}], "other_minima": [{"uncorrected_energy_over_this_in_hse06_ev": 0.2, "unpaired_electrons": 1}], "unpaired_electrons_tried_in_either_method": [1], "starts": {"HSE06": 3, "r²SCAN": 11}, "largest_force_ev_per_angstrom": 0.015, "relaxed_positions_of_atoms_that_moved_over_0.15_angstrom": {"N1": [0.62, 4.51, 7.77], "N10": [9.71, 4.69, 9.84], "N13": [8.73, 4.21, 1.44], "N16": [1.17, 1.85, 7.53], "N22": [0.57, 3.87, 2.2], "N31": [7.9, 2.4, 3.43], "N32": [10.33, 2.67, 4.28], "N33": [9.52, 1.86, 0.48], "N34": [3.19, 3.18, 8.76], "N47": [9.48, 0.12, 5.15], "N51": [6.67, 5.2, 2.79], "N53": [9.78, 0.31, 2.58], "N55": [3.14, 3.99, 1.48], "N58": [9.84, 6.87, 0.98], "N59": [8.46, 4.45, 7.39], "N61": [8.79, 9.4, 7.51], "N64": [0.84, 2.84, 10.17], "Si65": [0.08, 9.84, 5.08], "Si69": [1.98, 2.96, 2.18], "Si75": [6.7, 1.4, 2.73], "Si78": [8.53, 0.06, 6.61], "Si82": [0.15, 4.36, 3.85], "Si86": [9.33, 1.43, 3.81], "Si88": [10.19, 3.57, 0.6], "Si89": [8.12, 4.22, 3.0], "Si93": [1.46, 3.13, 8.63], "Si102": [8.81, 5.62, 0.48], "Si103": [7.86, 2.76, 7.76], "Si111": [9.81, 5.2, 8.24], "Lu112": [10.31, 2.74, 6.34]}}, {"charge": "−1", "unpaired_electrons": 0, "lowest_of_the_charges_tried_at_fermi_levels": "above 0.95 eV", "formation_energy_in_r2scan_ev": 1.07, "correction_included_in_hse06_ev": -0.09, "bonds_of_the_added_Lu": "N at 2.07, N at 2.10, N at 2.21, N at 2.31, N at 2.81, N at 2.84, N at 2.86 Å", "unpaired_electrons_tried_in_either_method": [0], "starts": {"HSE06": 1, "r²SCAN": 9}, "largest_force_ev_per_angstrom": 0.029, "relaxed_positions_of_atoms_that_moved_over_0.15_angstrom": {"N10": [9.71, 4.72, 9.84], "N13": [8.73, 4.24, 1.43], "N16": [1.16, 1.82, 7.53], "N19": [1.52, 4.54, 5.12], "N22": [0.56, 3.86, 2.18], "N31": [7.93, 2.38, 3.42], "N32": [10.34, 2.6, 4.24], "N34": [3.18, 3.16, 8.75], "N47": [9.5, 0.14, 5.22], "N51": [6.67, 5.18, 2.79], "N53": [9.79, 0.19, 2.58], "N55": [3.15, 3.99, 1.48], "N58": [9.83, 6.92, 1.0], "N59": [8.43, 4.45, 7.4], "N64": [0.88, 2.84, 10.19], "Si65": [0.07, 9.85, 5.08], "Si69": [1.97, 2.94, 2.15], "Si75": [6.72, 1.4, 2.72], "Si82": [0.15, 4.31, 3.84], "Si86": [9.37, 1.33, 3.74], "Si88": [10.17, 3.58, 0.57], "Si89": [8.13, 4.2, 3.0], "Si93": [1.45, 3.11, 8.63], "Si102": [8.81, 5.66, 0.48], "Si103": [7.85, 2.77, 7.77], "Si111": [9.8, 5.2, 8.23], "Lu112": [10.3, 2.66, 6.31]}}]}